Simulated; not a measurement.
{"formula": "GeSi", "space_group": "F-43m", "property": "point defect", "of": {"defect": "Ir on Ge's site"}, "method": {"name": "DD-RSH-CAM supercell at one k-point, with the atoms relaxed from where r²SCAN left them after a search in PBEsol, and corrected for its size, with r²SCAN's changes of energy in a larger supercell of 256 atoms", "program": "VASP 6.6.1, with our DFT code for the band gap and the permittivities, our DFT code for the step to the valence-band top, our DFT code for the search for higher spins, and pydefect 0.10.1 for the correction", "known_error": "Only four levels of V to Ni in semiconductors were checked, which were 0.5 eV from measured ones on average and up to 1.2; those tests had no larger supercell, no relaxation in the hybrid and no 4d or 5d guest. This method failed a later check on impurities of many sorts, though it would have passed without the cases in Ge. It missed 6 of 24 measured levels, and we allowed at most a fifth. With each missed one put at a band edge, it was off by 19% of the gap on average, and a guess of mid-gap by 28%. That leaves out 82 more, which it hadn't settled or hadn't been run for. Of the 17 in hosts other than Ge it missed 3, and was off by 14%, against that guess's 25%. Any check of this hybrid's levels against measurement, here or in the notes, used r²SCAN's step from the supercell's highest filled level to the valence-band top. None was repeated with the hybrid's own step, which is used here. That step is calculated in our DFT code, and is taken to be the same in VASP. None of our checks against measurement used the larger supercell that is used here, or its k-point."}, "notes": ["Where Ir has a partly filled d or f shell, its levels are less sure, since its starting structures and spins come from semilocal functionals, and a hybrid too can misplace such a shell.", "Spin–orbit coupling is left out, though it is strong in the 5d shell of Ir, so any level or spin that involves that shell is less sure."], "caution": "Some of these results are doubtful; see the notes after them.", "structure": {"cell": {"a": 5.545}, "sites": [["Ge", "4a", 0, 0, 0], ["Si", "4c", 0.25, 0.25, 0.25]], "relaxed_in": "r²SCAN", "starting_structure": "a calculated one from the Materials Project"}, "values": {"host_band_gap_eV": 1.01, "stable_charges": [1, 0, -1], "transition_levels": [{"charges": "+1/0", "above_valence_band_eV": 0.53, "below_conduction_band_eV": 0.48}, {"charges": "0/-1", "above_valence_band_eV": 0.74, "below_conduction_band_eV": 0.27}]}, "ground_state": {"method": "r²SCAN", "program": "our DFT code", "energy_above_hull_meV_per_atom": 13, "magnetic_order": "none"}, "notes_on_the_results": {"notes": ["Charges from +1 to −3 were calculated, in a supercell of 54 atoms whose images lie 11.8 Å apart. There, at one mean-value k-point, away from Γ, VASP relaxed 17 defect structures with PBEsol, and then, with r²SCAN, the best at each charge that the defect held. A relaxation stops, often at its first step in the second functional, once it is predicted to gain under 4 meV more in the first or 8 meV in the second, and that gain is counted. One that runs out of steps may have up to 50 meV left. The size correction (after Kumagai and Oba) uses a static permittivity of 13.0.", "VASP then relaxed the perfect cell and five of the defect's structures in DD-RSH-CAM, on the same lattice. The perfect cell's atoms hardly moved. The valence-band top is the perfect cell's highest level, moved by DD-RSH-CAM's own step from its k-point to the true top, and the gap of 1.0 eV is DD-RSH-CAM's by our DFT code. The step from the perfect cell's highest filled level to the valence-band top is 0.23 eV, by two DD-RSH-CAM runs in our DFT code on r²SCAN's structures: the perfect supercell at its one k-point, and the crystal's own cell on a k-mesh. Having only one k-point shifts that level, usually downwards through the exact exchange, and counting the step from it cancels that error. DD-RSH-CAM's share of exact exchange falls from 100% at short range to 8% at long range, which is the inverse of the crystal's electronic permittivity, and is half way between at 0.4 Å.", "With r²SCAN, VASP also relaxed the states that come within 1 eV of being stable in a larger supercell, of 256 atoms whose images lie 19.2 Å apart, and corrected them likewise. That changed their energies by −0.22 eV at +1, +0.20 eV at 0, +0.52 eV at −1, +0.48 eV at −2 and +0.37 eV at −3. That cell is body-centred cubic, and its one k-point, the zone's corner P, at (¼, ¼, ¼), keeps the whole symmetry of a tetrahedral site. The first cell's k-point doesn't, and so it splits degenerate levels, and can lower a defect's energy and distort it falsely. So a distortion that is described here may be partly or wholly false. DD-RSH-CAM wasn't run in that cell, and its energies at those charges are given the same changes. A still larger cell might move a level by up to as much again, either way.", "At so high a charge as −3, the larger supercell isn't known to be more accurate than the first, so what rests on its change there is less sure.", "As the Fermi level rises through the gap, the defect's charge goes from +1 to 0, then −1. (+1/0) lies 0.53 eV above the valence-band top and 0.48 eV below the conduction-band bottom. (0/−1) lies 0.74 eV above the valence-band top and 0.27 eV below the conduction-band bottom.", "At a charge of −1, it has 4 Si at 2.29 Å, where Ge had 4 Si at 2.40 Å. At a charge of 0, with one unpaired electron and 43% of the atoms' spin on one Ir, it has 4 Si at 2.32 Å, where Ge had 4 Si at 2.40 Å. At a charge of +1, it has 4 Si at 2.34 Å, where Ge had 4 Si at 2.40 Å.", "Where a closed shell's last filled and first empty orbitals lay close in energy and were at least partly localised, our DFT code relaxed it in r²SCAN both without spin and as a triplet, in the first supercell. For the charge of −1, where they lay 0.96 eV apart, the triplet lies 0.41 eV higher than the closed shell. Our DFT code then ran DD-RSH-CAM on both spins, each held at its own structure in r²SCAN. In DD-RSH-CAM the triplet at −1 is 0.45 eV higher than the closed shell. The spins' order may differ in the larger supercell, where they weren't compared. No state with opposed spins and no net moment was sought.", "The defect's own relaxation in DD-RSH-CAM gained 0.00 eV at +1, 0.00 eV at 0, 0.01 eV at −1, 0.00 eV at −2 and 0.01 eV at −3.", "No figures are given for its capture of a hole at a charge of 0, since the atoms' relaxation between the two charges was calculated only in the first supercell, whose k-point can distort them falsely.", "At a charge of −1 the larger supercell changed the energy by far more than is usual, which may come from the first cell's k-point or from a change of structure, so the energies and levels there are less sure. Only the nearest neighbours are listed, so longer bonds may be left out.", "The charge 0 is stable by only 0.10 eV, which is within this method's error, so it may not be stable at all.", "Another form of this crystal is 5 meV per atom lower, so this one may be unstable to a distortion that this supercell can't hold.", "The remaining notes are on the crystal's structure and ground state.", "At its size, the gap in r²SCAN is typically 20 to 40% too narrow, by our tests, and can be under half the real one."]}, "run_times": {"this_property": ["Our DFT code, r²SCAN DFPT permittivity and Born charges with their ground state (2 atoms, 7×7×7 k-mesh, 10×10×10 k-mesh for the density and further k-points of its own for the field's response): 20 s on 4 vCPUs (Intel Xeon Platinum 8488C).", "Our DFT code, RPA@r²SCAN dielectric matrix at one q-point with its ground state (2 atoms, 2×2×2 k-mesh, 383 empty bands, 150 eV screening cutoff): 2 s on 4 vCPUs (AMD EPYC).", "Our DFT code, DD-RSH-CAM single point (2 atoms, 7×7×7 k-mesh): 4 s on 16 vCPUs (AMD EPYC).", "Our DFT code, DD-RSH-CAM's screened stand-in single point with band energies (2 atoms, 7×7×7 k-mesh, bands at 3 k-points): 7 s on 16 vCPUs (AMD EPYC).", "Our DFT code, r²SCAN single point (2 atoms, 6×6×6 k-mesh): 2 s on 4 vCPUs (AMD EPYC 9R05).", "Our DFT code, HSE06 single point with band energies (2 atoms, 7×7×7 k-mesh, bands at 3 k-points): 6 s on 16 vCPUs (AMD EPYC).", "Our DFT code, r²SCAN single point with band energies (2 atoms, 432 k-points, bands at 4 k-points): 3 s on 4 vCPUs (Intel Xeon 6975P-C).", "Our DFT code, r²SCAN DFPT Γ-point phonons, permittivity and Born charges with their ground state (2 atoms, 7×7×7 k-mesh, 10×10×10 k-mesh for the density and further k-points of its own for the field's response): 12 s on 4 vCPUs (Intel Xeon 6975P-C).", "pydefect, finite-size charge corrections, 31 runs: 1 to 6 s each on 4 vCPUs (AMD EPYC), summing to 90 s.", "Our DFT code, r²SCAN relaxation of a supercell's atoms, to compare its spins, 2 runs (54 atoms, 1 k-point): 77 s (3 steps) and 5.3 min (spin-polarised, 6 steps) on 4 vCPUs (Intel Xeon).", "Our DFT code, DD-RSH-CAM single point of the perfect supercell for the step to the valence-band top (54 atoms, 1 k-point): 11 s on 16 vCPUs (Intel Xeon).", "Our DFT code, DD-RSH-CAM single point with band edges for the step to the valence-band top (2 atoms, 576 k-points): 10 s on 16 vCPUs (Intel Xeon).", "Our DFT code, DD-RSH-CAM single point of a supercell, to compare its spins, 2 runs (54 atoms, 1 k-point): 91 s and 2.5 min (spin-polarised) on 4 vCPUs (Intel Xeon).", "Its runs, timed or not, include those on the perfect crystal, and the semilocal search for the defect's structures."]}}